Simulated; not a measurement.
{"formula": "PaHCl", "space_group": "R-3m", "property": "orbital make-up of the electronic states", "method": {"name": "r²SCAN+rVV10, with Löwdin's projections of the states", "program": "our DFT code", "known_error": "In our tests on 61 crystals, our DFT code and VASP agreed within 0.05 eV on a centre and 1 point on a share nine times in ten, but another choice of orbitals often changes a share by 10 to 60% of itself, and typically moves a centre by 0.1 eV, or by 0.3 for an early metal's d and 0.7 for a metal's p."}, "notes": ["Our DFT code projects the states on free atoms' orbitals, made orthogonal by Löwdin's method, and our own script averages over energy, so counts and shares are approximate.", "A shell's centre is the mean energy of the middle 80% of its filled states, over all its element's atoms, and its marks are the means around their 10% and 90% points. Its count includes its share of the bonds, so a formally empty shell has one too.", "Energies are from the Fermi level, and states are counted down to −12 eV, or −17 for Pa 6d and Cl 3p. A shell may have gaps between its marks, so its centre is a mean and needn't be a level. Weight in a distant band can pull a mark far out, and the centre too.", "In reality the 5f states of Pa are much changed by spin–orbit coupling and by correlation, which are left out, so their figures are only a rough guide.", "Densities of states are of both spins, and are converged to about 5%, except beside narrow peaks and in dips. Those at the Fermi level are averaged over about 0.1 eV, so beside a steep edge they take in its tail.", "The rest of the states lies in shells that aren't named, such as most elements' outer s, or in no orbital, as between the atoms. Most metals' empty p shells aren't projected on, so their neighbours' counts and shares take in part of that weight.", "The d shell of Pa is wide enough to take in part of the neighbours' states, so its weight in the filled states and at the Fermi level can be too high.", "The remaining notes are on the crystal's structure and ground state.", "Few compounds of Pa have been made, so a missing competing phase is likelier than usual.", "A partly filled 5f shell has several states in r²SCAN, and a calculation can end in one that is up to 0.1 eV per atom above the lowest, with another gap and another ranking of the magnetic orders. In our tests, r²SCAN's volumes for metals with moments on uranium, plutonium or americium ran from 6% too small to 15% too large.", "The ground state's moments on protactinium are the spins alone, without the orbital moments that spin–orbit coupling brings. The real moments on protactinium, and their order, may be quite different, and in many such metals they vanish.", "DFT can miss strong correlation in the 5f bands of protactinium, so the real states at the Fermi level may be quite different.", "Without a U, r²SCAN+rVV10 can turn an insulating oxide or halide with moments into a metal.", "r²SCAN+rVV10 can give a metal moments that are too large, or that the real one lacks, and can choose the wrong order."], "caution": "The crystal's structure or ground state is in some doubt; see the notes after the results.", "structure": {"cell": {"a": 3.41, "c": 31.467}, "sites": [["Pa", "6c", 0, 0, 0.2212], ["H", "6c", 0, 0, 0.1487], ["Cl", "6c", 0, 0, 0.3815]], "relaxed_in": "r²SCAN+rVV10", "starting_structure": "a calculated one from the Alexandria database"}, "values": {"filled_shells": {"Pa 6d": {"electrons_per_atom": 2.8, "centre_eV": -3.25, "lower_mark_eV": null, "upper_mark_eV": -0.6}, "Pa 5f": {"electrons_per_atom": 1.6, "centre_eV": -1.23, "lower_mark_eV": -4.9, "upper_mark_eV": -0.1}, "H 1s": {"electrons_per_atom": 0.9, "centre_eV": -5.2, "lower_mark_eV": -6.8, "upper_mark_eV": -4.1}, "Cl 3p": {"electrons_per_atom": 5.1, "centre_eV": -5.1, "lower_mark_eV": -6.5, "upper_mark_eV": -4.1}}, "states_at_the_fermi_level_per_eV_per_atom": 0.63, "mean_states_per_eV_per_atom_in_ranges_from_the_fermi_level": {"−1.5 to 0 eV": 0.54, "−0.3 to 0 eV": 0.75, "0 to 0.3 eV": 0.73, "0 to 1.5 eV": 1.89}, "shares_at_the_fermi_level_percent": {"Pa 5f": 78, "Pa 6d": 17, "Cl 3p": 2, "H 1s": 1, "the rest": 3}, "states_at_the_fermi_level_per_eV_per_atom_of_its_element": {"Pa 6d": 0.31, "Pa 5f": 1.47, "H 1s": 0.01, "Cl 3p": 0.029}}, "ground_state": {"method": "r²SCAN+rVV10", "program": "our DFT code", "energy_above_hull_meV_per_atom": 73, "magnetic_order": "ferromagnetic", "kind_of_order_is_decided_in_this_method": false}, "notes_on_the_results": {"notes": ["Part of Pa 6d lies far down, among the s bands, which pull its lower mark down to −8.1 eV, so that isn't given as a value.", "Within 1.5 eV of the Fermi level the density of states, per eV and atom and averaged over about 0.1 eV, is highest (3.49) at +1.10 eV. Within 1.5 eV of the Fermi level it is lowest (0.43) at the lower end of that range.", "The remaining notes are on the crystal's structure and ground state.", "The magnetic order is undecided, since the lowest states are too close to rank with confidence."]}, "run_times": {"this_property": ["Our DFT code, r²SCAN+rVV10 single point with density of states (6 atoms, 12×12×12 k-mesh, 22×22×22 k-mesh for the density of states, spin-polarised): 28 s on 16 vCPUs (AMD EPYC)."]}}